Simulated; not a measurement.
{"formula": "SiC", "space_group": "F-43m", "property": "a dopant's or impurity's charge states, levels and formation energy", "of": {"defect": "Sn on Si's site"}, "series": ["Guests on Si's site in SiC (F-43m)", "Sn on Si's site in different crystals"], "results": {"r²SCAN": {"method": {"name": "r²SCAN supercell at one k-point, searched from several starting structures in PBEsol, corrected for its size, and set against HSE06's band edges, with the energies of the states that are stable or nearly so from a larger supercell of 144 atoms", "program": "VASP 6.6.1 for the supercells and the alignment of the band edges, and our DFT code for the host's permittivities, gap in HSE06 and competing phases, with our own scripts for the search, the relaxations and the size correction", "known_error": "As it's run here, against 16 measured levels of s and p elements on a site (12 in Si or Ge), this method was 0.09 eV off on average, or 7% of the gap (34% at worst), where guessing mid-gap is 31% off. That passed our mark. It gave no value for 2 more. The tests of the method as it's run here weren't blind: the calculation, and our rules for which values count, were refined after results on those cases had been seen, though nothing was fitted to them. Formation energies were checked only for 8 interstitial 3d metals in Si, and were 0.43 eV (16%) from measured ones on average, and mostly too low.", "formation_energies": "They are VASP's, all lowered by 0.03 eV, which is our DFT code's difference from it on single points at a charge of 0, each with its own elements. That is because VASP's PAW files here are lighter."}, "values": {"host_band_gap_in_HSE06_eV": 2.23, "stable_charges": [0], "transition_levels": [], "formation_energy_with_fermi_level_at_valence_band_top_eV": {"0": 2.45}, "formation_energy_with_fermi_level_in_mid_gap_eV": 2.45, "growth_for_these_energies": {"favours_the_defect": "most", "chemical_potentials_from_elements_at_0_K_eV": {"Sn": 0.0, "Si": -0.59}, "in_equilibrium_with": ["elemental C", "elemental Sn"]}}, "bader_charges": {"method": "Bader's partition of r²SCAN's density in our DFT code, on VASP's structures and spins, in units of e. They are usually much smaller than formal charges.", "by_the_cell's_charge": {"0": {"guest": 1.6, "atom_that_it_replaces": 2.89, "nearest_neighbours": [{"element": "C", "count": 4, "mean_charge": -2.6, "in_the_perfect_crystal": -2.89}]}}}, "second_code": {"method": "Our DFT code repeated the stable states in r²SCAN as single points on VASP's structures and spins, with its own PAW files and its own energies of the elements. It then searched each for a lower electronic state, with the spin free and the atoms held. The structures, the band edges, any change in a larger supercell and any hydrogen-like estimate are taken from the first calculation, so those aren't checked.", "formation_energy_from_the_elements_in_mid_gap": {"VASP_eV": 3.06, "dft_eV": 3.04, "difference_as_percent": -0.8}, "search_by_charge": {"0": "It found no state more than 0.05 eV lower."}}}, "HSE06": {"method": {"name": "HSE06 supercell at one k-point, with the atoms relaxed from where r²SCAN left them after a search in PBEsol, and corrected for its size, with r²SCAN's changes of energy in a larger supercell of 144 atoms", "program": "Our DFT code, after the semilocal runs in VASP 6.6.1, with our own scripts for the search, the relaxations and the size correction", "known_error": "As it's run here, against 18 measured levels of s and p elements on a site (13 in Si or Ge), this method was 0.08 eV off on average, or 9% of the gap (36% at worst), and mostly too high, where guessing mid-gap is 32% off. That passed our mark. The tests of the method as it's run here weren't blind: the calculation, and our rules for which values count, were refined after results on those cases had been seen, though nothing was fitted to them."}, "values": {"host_band_gap_eV": 2.23, "stable_charges": [0], "transition_levels": []}}, "DD-RSH-CAM": {"method": {"name": "DD-RSH-CAM supercell at one k-point, with the atoms relaxed from where r²SCAN left them after a search in PBEsol, and corrected for its size, with r²SCAN's changes of energy in a larger supercell of 144 atoms", "program": "Our DFT code, after the semilocal runs in VASP 6.6.1, with our own scripts for the search, the relaxations and the size correction", "known_error": "As it's run here, against 16 measured levels of s and p elements on a site (13 in Si or Ge), this method was 0.10 eV off on average, or 10% of the gap (42% at worst), and mostly too high, where guessing mid-gap is 31% off. That passed our mark. It gave no value for 2 more. The tests of the method as it's run here weren't blind: the calculation, and our rules for which values count, were refined after results on those cases had been seen, though nothing was fitted to them."}, "values": {"host_band_gap_eV": 2.44, "stable_charges": [0], "transition_levels": []}}}, "agreement": "The functionals r²SCAN, HSE06 and DD-RSH-CAM agree that this defect stays neutral, with no donor or acceptor level. These results aren't independent: the hybrids start from r²SCAN's structures and spins, or from each other's, and try no other charge, and r²SCAN takes HSE06's band edges.", "formation_energy_from_the_elements_in_mid_gap": {"about": "The guest comes from its element at 0 K, and any atom that it replaces returns to its own, so no compound limits their chemical potentials. The Fermi level is in the middle of HSE06's gap, and each method has its own lowest charge there. The elements have r²SCAN's structures and magnetic orders in each method, but for weak moments and moves worth under 0.05 eV, and any change that r²SCAN found in a larger supercell is added in each. Unless it's noted otherwise, the r²SCAN and rev-vdW-DF2 values are VASP's, shifted by our DFT code's difference from it on single points in r²SCAN. The HSE06 value comes from the same code and supercells as its levels, with no dispersion forces. The rev-vdW-DF2 value comes from single points in VASP on r²SCAN's structures and spins, at each charge within 0.5 eV of the lowest in r²SCAN. HSE06's and rev-vdW-DF2's formation energies haven't been checked against measurements.", "r²SCAN": {"program": "VASP, shifted towards our DFT code", "charge": 0, "energy_eV": 3.04}, "HSE06": {"program": "our DFT code", "charge": 0, "energy_eV": 3.0, "by_charge_with_fermi_level_at_valence_band_top_eV": {"0": 3.0}}, "rev-vdW-DF2": {"program": "VASP, shifted towards our DFT code", "charge": 0, "energy_eV": 3.04}, "agreement": {"on_the_sign": "they agree", "spread_eV": 0.04, "spread_as_percent_of_the_mean_size": 1}}, "explaining_quantities": {"about": "These are for the first supercell, and the charges that came out stable, except those whose energy is only an estimate. Each functional relaxes from the last one's structure, and stops once it's predicted to gain under 8 meV more (16 in r²SCAN, after its first step), so distances may be a few hundredths of an Å off its own minimum, or still the last one's. One k-point can split bonds that should be equal, by as much as 6% for a soft centre in a narrow gap, and so a splitting of that size doesn't show a real distortion. A guest's move off its site may be false too. Orbitals are Kohn–Sham ones at the supercell's one k-point, which misses the band edges, and count from that functional's own valence-band top with no correction for the cell's charge, so they aren't transition levels. The nearest atoms needn't all be bonded.", "host_band_edges_on_r²SCAN's_structure_with_the_mean_potentials_aligned": {"r²SCAN": {"valence_band_top_eV": 0.0, "conduction_band_bottom_eV": 1.72}, "HSE06": {"valence_band_top_eV": -0.49, "conduction_band_bottom_eV": 1.74}}, "host_static_permittivity_in_r²SCAN_principal_values": [9.9, 9.9, 9.9], "r²SCAN": {"moments_and_shares": "within VASP's atomic spheres", "nearest_atoms_of_the_replaced_atom_Å": {"C": [1.89, 1.89, 1.89, 1.89]}, "by_charge": {"0": {"no_atom_moved_in_this_functional": true, "nearest_atoms_Å": {"C": [2.1, 2.09, 2.09, 2.1]}, "guest_off_its_site_Å": 0.0, "largest_move_of_a_host_atom_Å": 0.21, "the_cell's_moment_μB": 0, "highest_filled_orbital": {"eV": -0.07, "percent_on_the_guest": 3}, "lowest_empty_orbital": {"eV": 2.45, "percent_on_the_guest": 5}}}}, "HSE06": {"moments_and_shares": "Hirshfeld's and Voronoi's, in our DFT code", "nearest_atoms_of_the_replaced_atom_Å": {"C": [1.89, 1.89, 1.89, 1.89]}, "by_charge": {"0": {"nearest_atoms_Å": {"C": [2.08, 2.08, 2.08, 2.08]}, "guest_off_its_site_Å": 0.0, "largest_move_of_a_host_atom_Å": 0.19, "the_cell's_moment_μB": 0, "highest_filled_orbital": {"eV": -0.09, "percent_on_the_guest": 1}, "lowest_empty_orbital": {"eV": 2.98, "percent_on_the_guest": 2}}}}, "DD-RSH-CAM": {"moments_and_shares": "Hirshfeld's and Voronoi's, in our DFT code", "nearest_atoms_of_the_replaced_atom_Å": {"C": [1.89, 1.89, 1.89, 1.89]}, "by_charge": {"0": {"nearest_atoms_Å": {"C": [2.08, 2.08, 2.08, 2.09]}, "guest_off_its_site_Å": 0.0, "largest_move_of_a_host_atom_Å": 0.2, "the_cell's_moment_μB": 0, "highest_filled_orbital": {"eV": -0.1, "percent_on_the_guest": 1}, "lowest_empty_orbital": {"eV": 3.21, "percent_on_the_guest": 2}}}}}, "structure": {"host": {"relaxed_in": "r²SCAN", "relaxed_by": "our DFT code", "cell": {"a": 4.357}, "sites": [["Si", "4a", 0, 0, 0], ["C", "4c", 0.25, 0.25, 0.25]], "starting_structure": "a measured one from the Crystallography Open Database"}, "defect_in_r²SCAN": {"supercell_vectors_Å": [[0.0, -4.357, 8.713], [8.713, 0.0, 4.357], [-4.357, 8.713, 0.0]], "the_16_nearest_atoms_from_the_guest_by_charge_Å": {"0": [["C", 1.21, 1.21, 1.21], ["C", -1.21, -1.21, 1.21], ["C", 1.21, -1.21, -1.21], ["C", -1.21, 1.21, -1.21], ["Si", -2.21, -0.01, 2.21], ["Si", 0.01, -2.21, -2.21], ["Si", -2.21, -2.21, 0.01], ["Si", 2.21, -0.01, -2.21], ["Si", 2.21, 2.21, 0.01], ["Si", 0.02, 2.22, 2.21], ["Si", -2.22, 0.01, -2.21], ["Si", -2.21, 2.22, -0.01], ["Si", -0.01, -2.21, 2.22], ["Si", -0.01, 2.21, -2.22], ["Si", 2.21, -2.21, -0.01], ["Si", 2.22, 0.01, 2.21]]}}}, "notes": {"on all the methods": ["Charges from +2 to −2 were calculated, in a supercell of 72 atoms whose images lie 9.7 Å apart. There, at one mean-value k-point, away from Γ, VASP relaxed 18 defect structures with PBEsol, and then, with r²SCAN, the best at each charge that the defect held. A relaxation stops, often at its first step in the second functional, once it is predicted to gain under 4 meV more in the first or 8 meV in the second (16 after its first step), and that gain is counted. One that runs out of steps may have up to 50 meV left. The size correction (after Kumagai and Oba) uses a static permittivity of 9.9. Of the structures in PBEsol, 4 began from random distortions, at a charge of 0. Where PBEsol left other forms near the best there, the lowest few were relaxed in r²SCAN too. That stage found no clearly lower state that is counted.", "An electron that might trap itself beside it wasn't sought.", "Only the nearest neighbours are listed, so longer bonds may be left out.", "Every value leaves out spin–orbit coupling, which in r²SCAN hardly changes the host's gap.", "The host was relaxed with its symmetry kept. On a coarser k-mesh that both codes took, VASP's gap with the supercell's PAW files differs from our DFT code's in HSE06 by +0.004 eV (+0.2%), and in DD-RSH-CAM by +0.025 eV (+1.0%).", "DD-RSH-CAM's share of exact exchange comes from the electronic permittivity in r²SCAN, and wasn't made self-consistent. Fitted to the screening in the random-phase approximation on r²SCAN's bands, its inverse range is 1.45 Å⁻¹.", "The search can still miss a lower structure. In 91 settled defects of a random sample, twelve further random starting structures at each charge that they held lowered the least energy at some Fermi level by over 0.1 eV in 11, in r²SCAN's first supercell. The median of those falls was 0.4 eV (17% of the gap), and the largest 1.9 eV. Counting unstable charges too, 27 of 424 states fell by over 0.1 eV. This record's values include no such further random structures.", "To scale any error here, 0.1 eV is 4.5% of this crystal's gap in HSE06. The tests and other runs of ours that the methods' notes cite mostly used earlier builds of the programs."], "on r²SCAN": ["Aligned by the mean electrostatic potential, HSE06's valence-band top lies 0.49 eV below r²SCAN's, and its conduction-band bottom 0.01 eV above r²SCAN's, whose gap is 1.72 eV with the supercell's settings. Unless it is said below, a deep level stays put while those edges move, so its depth changes by that edge's shift.", "With r²SCAN, VASP also relaxed the states that are stable or nearly so in a larger supercell, of 144 atoms whose images lie 12.7 Å apart, and corrected them likewise. That changed their energies by −0.02 eV at 0. The results include those changes, while the structures are the first cell's. Any other charge takes the change of the nearest one that was repeated. Counting from the valence-band top, the first cell alone gave no level in the gap.", "The defect is neutral at every Fermi level, with no level in the gap.", "At a charge of 0, it has 4 C at 2.10 Å, where Si had 4 C at 1.89 Å.", "The chemical potentials rest on energies at 0 K in r²SCAN, by our DFT code, of the elements, the host and any competing phases, each relaxed within its symmetry and searched for lower magnetic states in small cells. Those phases were picked from lists of known and predicted crystals by earlier calculations and learned potentials' estimates, so one may have been missed. Unmeasured cells that seem to be only the host with a little of the guest weren't counted."], "on HSE06": ["Our DFT code then relaxed the perfect cell and one of the defect's structures in HSE06, on the same lattice. The perfect cell's atoms hardly moved. The valence-band top is the perfect cell's highest level, moved by HSE06's step from its k-point to the true top, and the gap of 2.2 eV is HSE06's by our DFT code.", "At each structure's end our DFT code searched for a lower electronic state, with the net spin free. The atoms were held in that search, so it can miss a state that is lower only once they have moved. For the states that count it found none more than 0.03 eV lower.", "With r²SCAN, VASP also relaxed the states that are stable or nearly so in a larger supercell, of 144 atoms whose images lie 12.7 Å apart, and corrected them likewise. That changed their energies by −0.02 eV at 0. HSE06 wasn't run in that cell, and its energies at those charges are given the same changes. Any other charge takes the change of the nearest one that was repeated.", "The defect is neutral at every Fermi level, with no level found in the gap. No positive state was found to be stable in the gap. No negative state was found to be stable in the gap.", "Counting from the valence-band top, the study from r²SCAN's energies, in the same gap, has no level in the gap.", "At a charge of 0, it has 4 C at 2.08 Å, where Si had 4 C at 1.89 Å.", "The defect's own relaxation in HSE06 gained 0.01 eV at 0."], "on DD-RSH-CAM": ["Our DFT code then relaxed the perfect cell and one of the defect's structures in DD-RSH-CAM, on the same lattice. The perfect cell's atoms hardly moved. The valence-band top is the perfect cell's highest level, moved by DD-RSH-CAM's step from its k-point to the true top, and the gap of 2.4 eV is DD-RSH-CAM's by our DFT code. DD-RSH-CAM's share of exact exchange falls from 100% at short range to 15% at long range, which is the inverse of the crystal's electronic permittivity, and is half way between at 0.3 Å.", "At each structure's end our DFT code searched for a lower electronic state, with the net spin free. The atoms were held in that search, so it can miss a state that is lower only once they have moved. For the states that count it found none more than 0.03 eV lower.", "With r²SCAN, VASP also relaxed the states that are stable or nearly so in a larger supercell, of 144 atoms whose images lie 12.7 Å apart, and corrected them likewise. That changed their energies by −0.02 eV at 0. DD-RSH-CAM wasn't run in that cell, and its energies at those charges are given the same changes. Any other charge takes the change of the nearest one that was repeated.", "The defect is neutral at every Fermi level, with no level found in the gap. No positive state was found to be stable in the gap. No negative state was found to be stable in the gap.", "Counting from the valence-band top, the study from r²SCAN's energies, in HSE06's gap of 2.2 eV, has no level in the gap.", "At a charge of 0, it has 4 C at 2.08 Å, where Si had 4 C at 1.89 Å.", "The defect's own relaxation in DD-RSH-CAM gained 0.00 eV at 0."]}, "run_times": ["HSE06 single point, with a search for lower states, in our DFT code (72 atoms): 85 s on 8 vCPUs (AMD EPYC).", "HSE06 relaxation, with a search for lower states, in our DFT code (72 atoms): 34 s on 8 vCPUs (AMD EPYC).", "HSE06 band edges of the host in our DFT code (2 atoms): 5 s on 16 vCPUs (AMD EPYC).", "HSE06 relaxation, with a search for lower states, in our DFT code (72 atoms): 16 s on one H200.", "DD-RSH-CAM single point, with a search for lower states, in our DFT code (72 atoms): 107 s on 8 vCPUs (AMD EPYC).", "DD-RSH-CAM relaxation, with a search for lower states, in our DFT code (72 atoms): 48 s on 8 vCPUs (AMD EPYC).", "DD-RSH-CAM band edges of the host in our DFT code (2 atoms): 7 s on 16 vCPUs (AMD EPYC).", "DD-RSH-CAM relaxation, with a search for lower states, in our DFT code (72 atoms): 20 s on one H200.", "HSE06 single point of a reference in our DFT code, 2 runs (2 atoms): 7 to 28 s each on 8 vCPUs (AMD EPYC, Intel Xeon).", "r²SCAN single point, with a search for lower states, in our DFT code, 2 runs (72 atoms): 30 to 36 s each on 8 vCPUs (AMD EPYC, Intel Xeon).", "r²SCAN single point of a reference in our DFT code, 2 runs (2 atoms): 2 to 3 s each on 8 vCPUs (AMD EPYC)."]}